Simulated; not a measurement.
{"formula": "Cs2V3MoF12", "space_group": "R-3m", "property": "orbital make-up of the electronic states", "method": {"name": "r²SCAN+U (U = 1 eV on V and 2.7 eV on Mo), with Löwdin's projections of the states", "program": "our DFT code", "known_error": "In our tests on eleven compounds of Cr to Ni, VASP's U, which acts on other orbitals than our DFT code's, gave the d states 1 to 9 points more of the valence edge, in one made the lowest empty state another band's, and moved the d states' centre up by up to 0.4 eV and the anion's p down by up to 0.6 in the five where those were compared, while another choice of orbitals often changes a share by 10 to 60% of itself."}, "notes": ["Our DFT code projects the states on free atoms' orbitals, made orthogonal by Löwdin's method, and our own script averages over energy, so counts and shares are approximate.", "A shell's centre is the mean energy of the middle 80% of its filled states, over all its element's atoms, and its marks are the means around their 10% and 90% points. Its count includes its share of the bonds, so a formally empty shell has one too.", "What a shell has below the lowest energy that is counted, as in the 2s bands of N, O and F, is left out, so its count can be short.", "Energies are from the Fermi level, and states are counted down to −12 eV, or −17 for Cs 5p. A shell may have gaps between its marks, so its centre is a mean and needn't be a level. Weight in a distant band can pull a mark far out, and the centre too.", "The U lowers the filled states of the shell that it acts on and raises the empty ones, so these figures depend on its size.", "Densities of states are of both spins, and are converged to about 5%, except beside narrow peaks and in dips. Those at the Fermi level are averaged over about 0.1 eV, so beside a steep edge they take in its tail.", "The empty d shell of Cs isn't projected on, though those of Ca, Sr and Ba are. So the other atoms' figures take in part of that weight, and can read up to about a fifth higher than they would beside one of those three.", "The rest of the states lies in shells that aren't named, such as most elements' outer s, or in no orbital, as between the atoms. Most metals' empty p shells aren't projected on, so their neighbours' counts and shares take in part of that weight.", "These states are calculated without spin–orbit coupling, which would split Cs 5p.", "The remaining notes are on the crystal's structure and ground state.", "r²SCAN+U can choose the wrong magnetic order, or give one to a crystal that really has none."], "caution": "The crystal's structure or ground state is in some doubt; see the notes after the results.", "structure": {"cell": {"a": 7.487, "c": 18.557}, "sites": [["Cs", "6c", 0, 0, 0.3805], ["V", "9d", 0.5, 0, 0.5], ["Mo", "3a", 0, 0, 0], ["F", "18h", 0.1283, 0.8717, 0.1884], ["F", "18h", 0.1352, 0.8648, 0.9417]], "relaxed_in": "r²SCAN+U (U = 1 eV on V and 2.7 eV on Mo)", "starting_structure": "a calculated one from the Alexandria database"}, "values": {"filled_shells": {"Cs 5p": {"electrons_per_atom": 6.0, "centre_eV": -9.65, "lower_mark_eV": -9.8, "upper_mark_eV": -9.1}, "V 3d": {"electrons_per_atom": 3.2, "centre_eV": -1.88, "lower_mark_eV": -7.3, "upper_mark_eV": -0.3}, "Mo 4d": {"electrons_per_atom": 3.8, "centre_eV": -4.89, "lower_mark_eV": -8.4, "upper_mark_eV": -2.6}, "F 2p": {"electrons_per_atom": 5.7, "centre_eV": -6.66, "lower_mark_eV": -8.0, "upper_mark_eV": -5.6}}, "states_at_the_fermi_level_per_eV_per_atom": 0.11, "mean_states_per_eV_per_atom_in_ranges_from_the_fermi_level": {"−1.5 to 0 eV": 0.3, "−0.3 to 0 eV": 0.2, "0 to 0.3 eV": 0.18, "0 to 1.5 eV": 0.037}, "shares_at_the_fermi_level_percent": {"V 3d": 87, "F 2p": 11, "the rest": 1}, "states_at_the_fermi_level_per_eV_per_atom_of_its_element": {"V 3d": 0.57, "Mo 4d": 0.001, "F 2p": 0.018}}, "ground_state": {"method": "r²SCAN+U", "program": "our DFT code", "energy_above_hull_meV_per_atom": 0, "magnetic_order": "ferromagnetic", "kind_of_order_is_decided_in_this_method": false}, "notes_on_the_results": {"notes": ["Within 1.5 eV of the Fermi level the density of states, per eV and atom and averaged over about 0.1 eV, is highest (0.72) at −0.70 eV. It stays above half of that from −1.03 to −0.58 eV. Within 1.5 eV of the Fermi level it is lowest (0.000) at +1.30 eV.", "The remaining notes are on the crystal's structure and ground state.", "The lowest calculated mixture of competing phases rests on the fitted energy of Mo, with which that metal's compounds are usually off by 0.1 eV for each of its atoms, and seldom by over 0.3. Alloys and other metal-rich compounds of Mo are left out in r²SCAN+U, and one of them might lower the mixture.", "The magnetic order is undecided, since the lowest states are too close to rank with confidence.", "The electrons with a U may settle in several states, and this is the lowest that a search found in this cell.", "The crystal comes out as a metal with its U, which suits insulators: a U favours moments, and an order of charges or orbitals that would open a gap can be missed."]}, "run_times": {"this_property": ["Our DFT code, r²SCAN+U single point with density of states (18 atoms, 6×6×6 k-mesh, 11×11×11 k-mesh for the density of states, spin-polarised): 74 s on 16 vCPUs (Intel Xeon)."]}}